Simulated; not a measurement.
{"material": "amorphous La₀.₈Y₀.₂O₁.₅ on 4H-SiC", "family": "amorphous insulators on GaN and silicon carbide", "design": {"channel": "4H-SiC", "host": "La", "guest": "Y", "share": 0.2, "nitrogen": 0}, "what": "one cell of amorphous La₀.₈Y₀.₂O₁.₅", "formula": "La29Y7O54", "method": "Quenched from the melt with the learned potential PET-MAD, which also gave the vibrations, and relaxed with its cell in r²SCAN (our DFT code). The gap with vibrations is from one snapshot, so its difference from the gap at rest is noisy. A gap is at Γ. It passes over one filled level for every 20 anions, and up to as many empty ones that are spread over fewer than ten atoms. The optical permittivity is from r²SCAN in VASP.", "check_against_measurements": {"summary": "Barriers for holes were compared with 18 photoemission values from three groups, mostly of simple oxides on GaN. A change of insulator within one group's values was 0.63 eV off, against 1.03 eV for predicting no change, but among the metal oxides alone it was hardly better than predicting no change. Barriers for electrons failed the same check (1.6 eV off, no better than no change), and oxynitrides, the interface's own dipole and the other properties are unchecked.", "properties": {"barrier for holes": {"bar": "missed, with an error in a change of 0.63 eV, where 0.5 was allowed and predicting no change gives 1.03", "least_change_taken_as_resolved": "0.65 eV"}}, "failed": {"barrier for electrons": "an error in a change of 1.63 eV, against a bar of 0.50 and 1.60 for predicting no change"}}, "known_limit": "Against 12 measured cases on GaN and SiC, ten of this method's conduction edges were within about 0.8 eV, as often high as low. MgO's was about 3 eV too low, and that of an oxide of Al and Ti 1.5 eV too high. So a change in the barrier for electrons between insulators was no better than predicting none.", "caveats": ["By our own rule, a cell is partly crystallised if its cations' strongest Bragg peak is over half a perfect crystal's. Glassy ones have 0.15 to 0.4 of it, and some lie between.", "The hybrid's gaps of these glasses can miss those of real films by about 2 eV either way. Silica's is 9.9 eV against a measured 8.9 (Afanas'ev and Stesmans, 2000), and MgO's barriers on GaN are 2.3 eV for holes and 0.1 for electrons, against a measured 1.2 and 2.8 (Supardan and colleagues, 2019)."], "quench_ps": 14.7, "partly_crystallised": true, "density_g_cm3": 6.241, "optical_permittivity_zz": 4.276, "gap_ev": {"r2scan": 4.04, "hse06": 5.061, "dielectric_dependent_pbe0": 5.664, "dielectric_dependent_pbe0_with_vibrations": 5.159}, "cations": {"La": {"anions_around": 6.586, "median_bond_angstrom": 2.468}, "Y": {"anions_around": 6.0, "median_bond_angstrom": 2.293}}, "largest_force_left_ev_angstrom": 0.049, "structure_from_learned_potential": {"lattice_angstrom": [[11.327, 0.0, 0.0], [0.0, 11.327, 0.0], [0.0, 0.0, 11.327]], "sites_fractional": [["La", 0.6252, 0.2196, 0.0697], ["La", 0.9369, 0.2255, 0.9335], ["La", 0.964, 0.7106, 0.632], ["O", 0.4381, 0.3657, 0.4581], ["O", 0.1357, 0.8653, 0.2283], ["O", 0.2221, 0.5129, 0.5669], ["O", 0.4865, 0.8873, 0.1852], ["O", 0.2462, 0.5281, 0.9057], ["La", 0.451, 0.4574, 0.2548], ["O", 0.6527, 0.4806, 0.3385], ["La", 0.6075, 0.7408, 0.7225], ["O", 0.1158, 0.3028, 0.2629], ["O", 0.4655, 0.1933, 0.9352], ["O", 0.9013, 0.8446, 0.002], ["La", 0.0797, 0.4475, 0.4139], ["O", 0.8052, 0.7207, 0.781], ["O", 0.5922, 0.8999, 0.4566], ["O", 0.9175, 0.5418, 0.3452], ["O", 0.8622, 0.1412, 0.7447], ["La", 0.2667, 0.1555, 0.8554], ["O", 0.9525, 0.4616, 0.8725], ["O", 0.9739, 0.104, 0.4834], ["La", 0.6085, 0.7137, 0.3762], ["Y", 0.2669, 0.687, 0.4813], ["La", 0.4743, 0.0189, 0.3347], ["O", 0.7259, 0.1406, 0.5393], ["O", 0.5441, 0.5404, 0.8204], ["La", 0.1395, 0.9692, 0.4045], ["O", 0.1335, 0.2992, 0.9287], ["La", 0.8164, 0.941, 0.8362], ["O", 0.2621, 0.0805, 0.053], ["Y", 0.5899, 0.6512, 0.0325], ["O", 0.9342, 0.0803, 0.0868], ["La", 0.4495, 0.4951, 0.6148], ["O", 0.9402, 0.475, 0.5991], ["O", 0.4769, 0.2168, 0.235], ["La", 0.2868, 0.7223, 0.8481], ["O", 0.0818, 0.6993, 0.8051], ["O", 0.3531, 0.9602, 0.8083], ["Y", 0.8851, 0.2626, 0.5813], ["O", 0.3105, 0.3811, 0.1151], ["La", 0.0961, 0.9447, 0.0383], ["O", 0.9257, 0.9108, 0.6563], ["O", 0.702, 0.7182, 0.1868], ["O", 0.2814, 0.1142, 0.3606], ["La", 0.4582, 0.96, 0.9844], ["La", 0.7484, 0.464, 0.8084], ["O", 0.8979, 0.9287, 0.3107], ["O", 0.1706, 0.6028, 0.317], ["O", 0.0867, 0.2607, 0.6458], ["La", 0.1222, 0.4413, 0.7528], ["Y", 0.9315, 0.6614, 0.9374], ["O", 0.2735, 0.8244, 0.0163], ["La", 0.416, 0.4161, 0.9365], ["O", 0.5223, 0.7781, 0.9079], ["Y", 0.7801, 0.5133, 0.4878], ["O", 0.3443, 0.3347, 0.7335], ["La", 0.6326, 0.1661, 0.723], ["O", 0.9024, 0.3298, 0.1161], ["O", 0.4218, 0.6074, 0.1074], ["O", 0.3282, 0.8715, 0.4179], ["O", 0.3847, 0.7205, 0.6483], ["La", 0.7957, 0.4925, 0.1737], ["La", 0.768, 0.9295, 0.1491], ["Y", 0.2803, 0.208, 0.1904], ["O", 0.4213, 0.6307, 0.3744], ["La", 0.2958, 0.2352, 0.5406], ["O", 0.7615, 0.5754, 0.9831], ["La", 0.4095, 0.9399, 0.6161], ["La", 0.7976, 0.9562, 0.4929], ["O", 0.9875, 0.6059, 0.1125], ["O", 0.5876, 0.4275, 0.0889], ["La", 0.6281, 0.265, 0.4141], ["O", 0.6739, 0.0196, 0.9868], ["O", 0.8141, 0.7232, 0.4766], ["O", 0.4738, 0.132, 0.56], ["O", 0.7206, 0.2832, 0.8879], ["O", 0.0918, 0.7779, 0.4831], ["La", 0.3151, 0.7532, 0.2039], ["O", 0.6422, 0.9521, 0.7182], ["O", 0.7102, 0.1219, 0.2551], ["O", 0.0729, 0.056, 0.8608], ["La", 0.1143, 0.4435, 0.0796], ["La", 0.9825, 0.7279, 0.2933], ["La", 0.9225, 0.1816, 0.2679], ["O", 0.8408, 0.3227, 0.403], ["O", 0.6979, 0.361, 0.6198], ["O", 0.6189, 0.6033, 0.569], ["O", 0.2257, 0.0428, 0.603], ["Y", 0.0457, 0.0627, 0.6728]]}, "structure_after_r2scan": {"lattice_angstrom": [[10.637, -0.071, 0.127], [-0.071, 12.192, 0.014], [0.127, 0.014, 11.315]], "sites_fractional": [["La", 0.6293, 0.2272, 0.0877], ["La", 0.9357, 0.2166, 0.9487], ["La", 0.9682, 0.7188, 0.6277], ["O", 0.3946, 0.3569, 0.4487], ["O", 0.1221, 0.8411, 0.2103], ["O", 0.2375, 0.5442, 0.5835], ["O", 0.5243, 0.8656, 0.1555], ["O", 0.2315, 0.5147, 0.921], ["La", 0.4374, 0.4723, 0.2686], ["O", 0.6438, 0.4655, 0.3464], ["La", 0.6056, 0.7233, 0.7129], ["O", 0.1321, 0.3054, 0.3067], ["O", 0.4602, 0.2381, 0.9568], ["O", 0.8956, 0.8503, 0.9953], ["La", 0.1069, 0.4683, 0.4151], ["O", 0.811, 0.6811, 0.7706], ["O", 0.588, 0.9108, 0.4313], ["O", 0.9228, 0.5224, 0.3415], ["O", 0.8499, 0.1313, 0.7572], ["La", 0.2782, 0.1829, 0.8551], ["O", 0.9656, 0.42, 0.8906], ["O", 0.9682, 0.1154, 0.4918], ["La", 0.6263, 0.7287, 0.3839], ["Y", 0.2969, 0.7061, 0.4969], ["La", 0.4517, 0.0074, 0.2997], ["O", 0.6963, 0.156, 0.5662], ["O", 0.4882, 0.5755, 0.8012], ["La", 0.1159, 0.9408, 0.3974], ["O", 0.1425, 0.2632, 0.0066], ["La", 0.7895, 0.9383, 0.8337], ["O", 0.2969, 0.0612, 0.0498], ["Y", 0.6104, 0.7065, 0.0533], ["O", 0.948, 0.0739, 0.1156], ["La", 0.4545, 0.4611, 0.6178], ["O", 0.9321, 0.4596, 0.6206], ["O", 0.4668, 0.2015, 0.2345], ["La", 0.2927, 0.6886, 0.8464], ["O", 0.0806, 0.6774, 0.8048], ["O", 0.4381, 0.0613, 0.7836], ["Y", 0.8792, 0.2612, 0.5953], ["O", 0.3156, 0.3908, 0.1266], ["La", 0.1106, 0.9514, 0.0361], ["O", 0.9334, 0.9094, 0.6516], ["O", 0.7387, 0.7057, 0.2078], ["O", 0.2273, 0.0885, 0.3098], ["La", 0.4659, 0.9595, 0.9679], ["La", 0.7749, 0.4684, 0.8098], ["O", 0.8867, 0.9051, 0.3349], ["O", 0.1937, 0.574, 0.2707], ["O", 0.0896, 0.2527, 0.6649], ["La", 0.1268, 0.4387, 0.7472], ["Y", 0.9246, 0.6798, 0.9413], ["O", 0.2872, 0.8251, 0.9863], ["La", 0.4379, 0.4381, 0.9548], ["O", 0.6017, 0.8163, 0.9037], ["Y", 0.7741, 0.5002, 0.4886], ["O", 0.3429, 0.35, 0.7562], ["La", 0.6216, 0.1886, 0.7647], ["O", 0.8593, 0.3078, 0.1312], ["O", 0.4372, 0.6186, 0.0836], ["O", 0.323, 0.8681, 0.3947], ["O", 0.3791, 0.7746, 0.6587], ["La", 0.7822, 0.4863, 0.1695], ["La", 0.7808, 0.952, 0.1665], ["Y", 0.2757, 0.2137, 0.1607], ["O", 0.4271, 0.6524, 0.3565], ["La", 0.2502, 0.2052, 0.4785], ["O", 0.7432, 0.5829, 0.9823], ["La", 0.4314, 0.964, 0.6032], ["La", 0.7766, 0.9856, 0.5068], ["O", 0.9812, 0.6045, 0.1023], ["O", 0.5862, 0.4125, 0.113], ["La", 0.6043, 0.2517, 0.4128], ["O", 0.6774, 0.0511, 0.9759], ["O", 0.8208, 0.6887, 0.4775], ["O", 0.4441, 0.1185, 0.4767], ["O", 0.7224, 0.301, 0.8946], ["O", 0.1017, 0.7443, 0.4609], ["La", 0.3094, 0.7407, 0.1942], ["O", 0.6509, 0.9199, 0.6786], ["O", 0.712, 0.1095, 0.2776], ["O", 0.0849, 0.0634, 0.8662], ["La", 0.1155, 0.452, 0.0841], ["La", 0.9622, 0.7094, 0.2851], ["La", 0.9361, 0.1988, 0.2866], ["O", 0.8308, 0.3159, 0.4229], ["O", 0.6675, 0.371, 0.6442], ["O", 0.5984, 0.5994, 0.5576], ["O", 0.2166, 0.0302, 0.5823], ["Y", 0.0433, 0.0626, 0.6795]]}, "run_times": ["r²SCAN and HSE06 on the channel's crystal in our DFT code (8 atoms): 8 s on 16 vCPUs (Intel Xeon).", "melt, quench and vibrations of the glass with PET-MAD, 6 runs (90 atoms): 1,531 to 1,682 s each on 4 vCPUs (AMD EPYC).", "r²SCAN relaxation of the glass in our DFT code, 6 runs (90 atoms): 115 to 492 s each on 16 vCPUs (AMD EPYC).", "levels of the glass in our DFT code, once with HSE06 and twice with dielectric-dependent PBE0, 6 runs (90 atoms): 257 to 524 s each on 16 vCPUs (AMD EPYC, Intel Xeon).", "melt and quench of the insulator on the channel with PET-MAD, 10 runs (265 atoms): 1,105 to 1,538 s each on 16 vCPUs (AMD EPYC).", "r²SCAN relaxation of the stack in our DFT code, 10 runs (361 atoms): 191 to 703 s each on 16 vCPUs (AMD EPYC, Intel Xeon)."]}